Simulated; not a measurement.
{"material": "amorphous Hf₇₄Si₂₆ oxynitride with 43% N", "nominal_atomic_percent": {"Hf": 27.97, "N": 26.75, "O": 35.46, "Si": 9.83}, "how_its_cells_were_made": "The learned potential PET-MAD-S 1.6 cooled 6 melts of about 100 atoms (starting temperature 4200 to 4500 K) at 93 to 99 K/ps, with its pressure corrected to DFT's, to 45% of their starting temperature, and then to 300 K in a few ps. VASP, in r²SCAN+rVV10 without spin, then relaxed each glass's atoms and volume at 0 K. Springs kept the hot anions from pairing. So fast a quench leaves more disorder than a real glass has, and the composition may really crystallise or unmix.", "cell": "Number 6 of 6. One cell's values scatter about the glass's.", "atoms_in_the_cell": {"Hf": 27, "N": 26, "O": 35, "Si": 10}, "structure": {"method": "A learned potential's quench, last relaxed in r²SCAN+rVV10 by our DFT code.", "cubic_cell_side_angstrom": 10.751, "positions_angstrom": {"Hf": [[9.57, 10.49, 9.12], [4.46, 9.62, 6.44], [2.46, 7.76, 5.05], [0.55, 2.31, 0.05], [2.67, 4.75, 0.55], [0.49, 10.32, 6.3], [0.19, 2.11, 3.57], [1.27, 7.91, 1.01], [8.27, 8.67, 6.79], [5.35, 7.08, 7.79], [8.24, 0.14, 1.39], [7.18, 2.61, 3.37], [8.31, 1.69, 6.68], [0.25, 6.9, 7.44], [8.57, 7.75, 10.47], [3.36, 2.75, 2.98], [5.27, 2.73, 0.24], [8.3, 2.66, 9.82], [10.14, 8.66, 3.74], [2.98, 1.57, 5.82], [3.1, 0.5, 0.5], [9.81, 5.1, 2.18], [6.28, 10.49, 9.18], [0.81, 3.1, 7.72], [9.36, 4.61, 5.68], [5.04, 8.73, 2.68], [6.39, 5.46, 1.77]], "N": [[1.91, 1.06, 2.6], [3.2, 2.7, 0.77], [7.79, 1.02, 8.66], [7.73, 9.7, 10.42], [1.26, 8.89, 2.88], [9.9, 6.12, 9.16], [2.7, 10.16, 5.01], [8.85, 6.53, 6.68], [9.29, 10.55, 6.92], [7.05, 0.89, 5.11], [1.24, 4.05, 9.68], [4.95, 0.72, 10.45], [4.65, 2.19, 4.47], [2.82, 5.67, 4.96], [5.74, 7.46, 1.27], [3.65, 7.51, 3.36], [6.41, 2.62, 6.86], [4.57, 0.85, 6.81], [8.25, 4.15, 7.93], [0.64, 4.99, 6.57], [3.87, 7.67, 6.51], [0.42, 8.25, 5.82], [1.88, 3.03, 4.5], [0.63, 5.86, 0.86], [4.84, 5.08, 0.27], [6.34, 9.01, 7.46]], "O": [[1.69, 1.0, 10.0], [8.86, 1.6, 2.89], [7.85, 3.51, 4.97], [7.32, 6.66, 9.01], [6.68, 10.42, 2.71], [8.21, 9.13, 4.72], [7.26, 2.02, 0.7], [2.71, 3.47, 6.85], [7.92, 4.26, 2.46], [10.72, 0.2, 4.45], [10.04, 2.72, 6.25], [4.64, 7.57, 9.51], [9.96, 6.77, 3.31], [8.28, 6.31, 1.11], [1.38, 1.27, 7.0], [10.2, 2.13, 8.9], [1.69, 7.54, 8.68], [2.3, 9.3, 10.59], [9.21, 8.54, 8.53], [9.17, 9.43, 2.22], [3.33, 9.73, 8.18], [5.6, 5.17, 7.44], [9.68, 0.97, 0.18], [5.46, 5.56, 3.54], [5.63, 9.29, 4.63], [3.02, 6.84, 0.59], [5.53, 3.22, 2.18], [10.22, 4.17, 3.95], [3.63, 10.05, 2.23], [3.12, 4.78, 2.56], [10.39, 8.51, 0.07], [0.72, 9.89, 8.41], [9.58, 4.02, 0.04], [0.39, 3.21, 1.86], [6.37, 3.44, 9.42]], "Si": [[2.24, 10.26, 3.29], [6.51, 3.91, 7.82], [2.08, 9.11, 8.95], [6.99, 10.16, 4.31], [4.62, 6.8, 0.17], [5.63, 1.69, 5.77], [10.73, 5.11, 10.21], [8.49, 5.82, 8.23], [2.02, 4.39, 5.61], [3.85, 5.86, 3.63]]}}, "density": {"method": "The volume that VASP's r²SCAN+rVV10 gave after the learned potential's quench.", "known_error": "It was 4% from the measured density (root mean square) in 45 oxide glasses and dense films.", "g_per_cm3": 8.05}, "thermal_conductivity": {"method": "Calculated by the harmonic theory of Allen and Feldman, in r²SCAN+rVV10 without spin, by our plane-wave PAW DFT code. That relaxed the cell's atoms again at its volume, to 0.003 eV/Å, and found its force constants by perturbation theory, at 500 eV and Γ. They were interpolated to 4×4×4 wavevectors, with the long-ranged forces of the Born charges. A mode's diffusivity sums its couplings to the others by the heat flux, and we gave that sum's delta function a Gaussian's standard deviation of 1.3 meV, which is four spacings of the lower half of the modes. The modes have Bose–Einstein statistics, and the structure is frozen at every temperature. Anharmonicity, the long free paths of sound waves, any electrons' heat and a film's interfaces are left out.", "known_error": "It usually reads low, and it failed its check on films. For about 55 bulk oxide glasses at room temperature, it gave a median 0.8 of the measured value, and 0.65 to 1.1 for eight in ten. About a quarter of those were measured as diffusivities, which we multiplied by our own heat capacities. For 19 oxide and nitride films the median was 0.8 too, but that range was 0.5 to 1.6, and it predicted the changes between one laboratory's films no better than assuming none. In–Zn and In–Ga–Zn oxides read 0.45 to 0.75, and no oxide of Hf or Zr could be checked. Other temperatures are nearly unchecked, and the cold values can be much lower still, as Si₃N₄'s was at 100 K.", "at_300_k_w_per_m_k": 0.672, "along_x_y_and_z_at_300_k_w_per_m_k": [0.651, 0.696, 0.668], "by_temperature_w_per_m_k": {"100 K": 0.345, "150 K": 0.458, "200 K": 0.548, "250 K": 0.618, "300 K": 0.672, "400 K": 0.742, "500 K": 0.784, "600 K": 0.809}}, "dielectric_response": {"method": "Perturbation theory in r²SCAN+rVV10 by our DFT code, on a shifted 2×2×2 mesh, with the ions' part from the harmonic modes at Γ. One soft mode can dominate that part in a cell.", "known_error": "These weren't themselves checked against measurements. In 356 oxide cells both constants were a median 2% above those of a method in VASP, whose static constant erred by about 25% against measured oxides. That one was 1.6 to 1.8 times too high for five of nine films with much La or Zr, and only 0.4 to 0.6 of the four highest measured constants, those of Nb₂O₅, SrTa₂O₆, LaLuO₃ and a bismuth borate.", "electronic_dielectric_constant": 4.94, "static_dielectric_constant": 18.3, "mean_born_charges_e": {"Hf": 4.79, "N": -2.95, "O": -2.47, "Si": 3.38}}, "run_times": ["r²SCAN+rVV10 relaxation, perturbation theory with a field and Allen–Feldman sums in our DFT code (98 atoms): 779 s on 16 vCPUs (AMD EPYC)."]}